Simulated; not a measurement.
{"formula": "Y5BiS4", "space_group": "C2/m", "property": "relaxed structure and formation energy", "method": {"name": "r²SCAN", "program": "dft", "known_error": "On compounds other than oxides and halides in our tests, it missed measured formation enthalpies by 0.06 eV per atom and volumes by 1.6% on average. Its competing phases and elements may have used any of our builds. Put on one zero, their energies agreed within 0.13 meV per atom in nine of ten, but about one magnetic run in fifty ended in another state."}, "notes": ["A learned potential took the relaxation's first steps, and DFT finished it. No distortion of lower symmetry was looked for, except any that an order of spins or orbitals brings, so the crystal may be unstable against one.", "The values with spin–orbit coupling rest on a further run, with no atom moved. All the others leave it out.", "The hull is built from a list of measured and predicted phases of these elements, in the same method. Most of those were relaxed by a learned potential and then loosely by DFT, which in a few left the potential's cell as it was.", "In our tests the cohesive energies of 22 transition metals missed by 0.4 eV per atom on average, and a compound carries its elements' errors in proportion.", "Without spin–orbit coupling, which lowers free atoms of Tl, Pb, Bi and Po, the cohesive energy is too high.", "The states at the Fermi level are averaged over about 0.1 eV.", "A label such as Y1 counts that element's sites, in the structure's order.", "The formation energy is relative to hcp Y (ferromagnetic in r²SCAN, unlike the real metal; the moments lower that metal by about 40 meV per Y atom), rhombohedral Bi and orthorhombic S₈.", "Our list of phases has no other structure of this formula, so none was compared."], "values": {"formation_energy_eV_per_atom": -1.968, "energy_above_hull_meV_per_atom": 68, "cohesive_energy_eV_per_atom": 5.44, "band_gap_eV": 0.0, "states_at_fermi_level_per_eV_per_atom": 0.45, "unenhanced_sommerfeld_coefficient_mJ_per_K2_per_mol_of_atoms": 1.06, "density_g_per_cm3": 5.62, "volume_Å3_per_atom": 23.09, "magnetic_order": "none", "formation_energy_with_spin_orbit_eV_per_atom": -1.964, "band_gap_with_spin_orbit_eV": 0.0, "states_at_fermi_level_with_spin_orbit_per_eV_per_atom": 0.45, "dimensions_of_bonding": 3, "is_polar": false, "nearest_neighbours_Å": {"Y–S": 2.74, "Y–Bi": 3.02}, "neighbours": {"Y1": "6 S (4 at 2.81 and 2 at 2.84 Å) [YS₆ octahedron]", "Y2": "5 S (1 at 2.74, 2 at 2.79 and 2 at 2.85 Å) and 1 Bi at 3.02 Å", "Y3": "4 S (2 at 2.74, 1 at 2.76 and 1 at 2.97 Å) and 2 Bi at 3.03 Å [YS₄, with angles of 93, 94 and 168°]", "Bi": "6 Y (2 at 3.02 and 4 at 3.03 Å) [octahedron, angles 83 to 97°]", "S1": "6 Y at 2.74 to 2.97 Å", "S2": "6 Y at 2.74 to 2.85 Å"}, "shortest_distances_of_other_pairs_Å": {"Y–Y": 3.77}, "lowest_mixture_of_other_formulas": [{"formula": "YS", "space_group": "Fm-3m", "share_of_atoms": 0.8, "formation_energy_eV_per_atom": -2.264, "structure_is_from": "the Materials Project"}, {"formula": "YBi", "space_group": "Fm-3m", "share_of_atoms": 0.2, "formation_energy_eV_per_atom": -1.128, "structure_is_from": "the Materials Project"}], "energy_above_that_mixture_meV_per_atom": 68}, "structure": {"cell": {"a": 13.299, "b": 4.019, "c": 9.903, "beta": 119.24}, "sites": [["Y", "2a", 0, 0, 0], ["Y", "4i", 0.2093, 0, 0.8193], ["Y", "4i", 0.3913, 0, 0.6191], ["Bi", "2c", 0, 0, 0.5], ["S", "4i", 0.2044, 0, 0.2921], ["S", "4i", 0.4056, 0, 0.1023]], "relaxed_in": "r²SCAN", "before_relaxation": {"source": "a calculated one from the Alexandria database", "space_group": "C2/m", "cell": {"a": 13.386, "b": 4.012, "c": 9.948, "beta": 119.4}, "sites": [["Y", "2a", 0, 0, 0], ["Y", "4i", 0.2091, 0, 0.8208], ["Y", "4i", 0.3909, 0, 0.6203], ["Bi", "2c", 0, 0, 0.5], ["S", "4i", 0.2054, 0, 0.2915], ["S", "4i", 0.4064, 0, 0.103]]}}, "notes_on_the_results": {"notes": ["Through its 6 S, Y1 shares edges with 12 Y, and corners with 6 Y (Y–S–Y 170 to 175°). Through its 5 S, Y2 shares edges with 8 Y, and corners with 9 Y (Y–S–Y 97 to 178°). Through its 4 S, Y3 shares edges with 5 Y, and corners with 10 Y (Y–S–Y 94 to 178°). That count leaves out Bi.", "No lower state came from starting with parallel spins."]}, "run_times": {"relaxation_and_ground_state": ["The learned potential PET-MAD, first guess at the structure, which DFT may not use (10 atoms): 11 s on 4 vCPUs (AMD EPYC).", "r²SCAN single point, 2 runs (10 atoms): 11 s (144 k-points, light settings) and 14 s (48 k-points, spin-polarised) on 4 vCPUs (AMD EPYC).", "r²SCAN single point, 3 runs (10 atoms): from 5 s (144 k-points, spin-polarised, light settings) to 10 s (400 k-points) on 16 vCPUs (AMD EPYC), summing to 24 s.", "r²SCAN relaxation (10 atoms, 189 k-points, 5 steps): 9 s on 16 vCPUs (AMD EPYC).", "r²SCAN single point with band energies (10 atoms, 200 k-points, bands at 282 k-points): 15 s on 16 vCPUs (AMD EPYC).", "r²SCAN single point with density of states (10 atoms, 108 k-points, 864-point k-mesh for the density of states): 10 s on 16 vCPUs (AMD EPYC).", "r²SCAN+SOC single point with density of states (10 atoms, 108 k-points, 864-point k-mesh for the density of states): 38 s on 16 vCPUs (AMD EPYC).", "Together these used 28 vCPU-minutes."]}}